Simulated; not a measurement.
{"material": "YSb on c-BN(110)", "family": "contacts to nitride semiconductors", "design": {"semiconductor": "c-BN", "face": "(110)", "contact": "YSb"}, "name": "YSb on c-BN(110)", "semiconductor": "c-BN", "semiconductor_face": "(110)", "contact": "YSb", "contact_structure": "rock salt", "contact_space_group": "Fm-3m", "spin": "none, so any magnetic order is left out", "terminating_element": null, "segregated_element": null, "method": "Periodic cells of alternating semiconductor and contact, each with two interfaces and its own orientation of the contact, which takes the strain. The learned potential PET-MAD chose each cell's endings and arrangement. Our DFT code then relaxed all but the semiconductor's middle in r²SCAN (PAW, 480 eV). A barrier joins r²SCAN's Fermi level to the bulk's HSE06 band edges through the electrostatic potential in that middle, with spin–orbit coupling in the valence edge. It and the interface energy are means of the cell's two interfaces. The interface energy is against the bulk semiconductor and the strained contact, whose strain energy is the learned potential's, at the chemical potentials given, which are in the middle of any range that is left free, and against the pure element for any added atoms. That with no reservoir has each cell at the potentials that favour it least, of those that the two crystals allow. A relaxation has settled once its forces are under 0.12 eV/Å and the next step promises under 0.03 eV, or once they are under 0.35 eV/Å and two steps have gained under 0.03 eV.", "check_against_measurements": {"summary": "This method failed its comparison with measurements on such contacts. Against published electron barriers of 13 contacts on GaN and AlN, it was 1.16 eV off (root mean square), though studies of n-type and p-type layers differ by more than that among themselves. Within one study, the difference between two contacts was 1.00 eV off, which is worse than the 0.42 eV of predicting none. AlGaN₂, BN, most compounds and interface energies are unchecked. That comparison came before the search was made to favour stoichiometric faces, and a rerun of most of its cases was still worse than predicting none. The calculated gaps of GaN and AlN are 3.15 and 5.61 eV, against a measured 3.43 (Liu et al., MRS Proceedings) and 6.02 (Physical Review B 82, 075208, 2010). So these values are this method's, and aren't known to be a real contact's.", "properties": {}}, "notes": ["with one cell, the barrier is that of the arrangement found, and another search could give a different one", "every interface is clean and at 0 K; the search lets the outer 3 to 4 Å of each crystal mix, which for a reactive metal can take up most or all of the contact, as that may be only 11 Å thick", "the search is short and can miss the lowest arrangement, and the barriers have no image lowering or band bending", "the k-mesh is shifted to leave out the zone's centre, so states at a band's very edge aren't sampled; a negative barrier means that the Fermi level lies in the band, and its size is rough", "VASP supplied the band edges' small steps from the k-mesh to the true extrema, and the spin–orbit shift", "in choosing the cells, any more or less N than a stoichiometric face has was priced at whichever end of the semiconductor's range of chemical potentials favours it least"], "electron_barrier_eV": 2.72, "hole_barrier_eV": 3.06, "hse06_band_gap_eV": 5.78, "interface_energy_J_per_m2": 2.92, "interface_energy_with_no_reservoir_J_per_m2": 3.71, "values_are": "means over the cells", "cells_without_a_result": 0, "barrier_standard_error_eV": 0.27, "barrier_standard_error_is": "from the 0.27 eV by which such a contact's cells usually scatter", "chemical_potentials_against_the_elements_eV": {"B": -1.32, "N": -1.32, "Y": -1.42, "Sb": -1.42}, "cells": [{"contact_face": "(110)", "contact_strains_percent": [0.8, 0.8], "area_angstrom2": 27.7, "formula": "B47N48Sb6Y7", "electron_barrier_eV": 2.72, "hole_barrier_eV": 3.06, "interface_energy_J_per_m2": 2.92, "rough_electron_barriers_at_the_semiconductors_upper_and_lower_faces_from_the_field_in_its_middle_eV": [2.51, 2.93], "k_mesh": [6, 4, 1], "largest_force_eV_per_angstrom": 0.205, "relaxation_settled": true, "thickest_mixed_layer_angstrom": 0.0, "contact_atoms": 13, "contact_atoms_over_3.6_angstrom_from_the_semiconductors": 8, "structure_from_the_learned_potential": {"lattice_angstrom": [[2.555, 3.613, 0.0], [-5.11, 3.613, 0.0], [1.416, -0.407, 35.374]], "species": ["Sb", "Y", "Y", "N", "N", "N", "B", "B", "B", "N", "B", "N", "N", "B", "N", "B", "N", "N", "B", "B", "B", "N", "B", "N", "N", "B", "B", "N", "N", "B", "N", "B", "N", "N", "N", "B", "B", "B", "N", "N", "N", "B", "B", "B", "N", "N", "N", "B", "B", "B", "N", "N", "N", "B", "B", "B", "N", "N", "N", "B", "B", "B", "N", "N", "N", "B", "B", "B", "N", "B", "B", "N", "N", "B", "N", "N", "B", "B", "B", "N", "B", "B", "N", "N", "N", "B", "N", "B", "B", "N", "B", "N", "B", "B", "N", "N", "B", "N", "Y", "Sb", "Y", "Sb", "Y", "Sb", "Y", "Sb", "Y", "Sb"], "cartesian_positions_angstrom": [[-2.69, 3.326, -12.821], [-0.023, 1.617, -12.544], [-1.295, 4.932, -10.488], [-0.019, 2.077, -10.282], [-2.757, 6.316, -9.67], [-2.309, 2.825, -9.614], [1.215, 1.878, -9.532], [-1.226, 1.932, -9.503], [-2.561, 7.148, -8.407], [-3.858, 4.478, -8.362], [-2.522, 3.587, -8.326], [-1.273, 0.904, -8.32], [-1.258, 4.475, -8.209], [-0.006, 3.837, -8.013], [-2.565, 6.293, -7.055], [-3.821, 5.382, -7.038], [0.023, 2.706, -7.041], [-2.564, 2.697, -7.009], [-1.284, 5.422, -7.0], [-1.276, 1.834, -6.995], [0.001, -0.028, -5.763], [-3.838, 4.493, -5.757], [-2.557, 3.6, -5.737], [-1.265, 0.902, -5.748], [-1.283, 4.509, -5.716], [0.004, 3.631, -5.7], [1.28, 1.799, -4.474], [-2.558, 6.315, -4.476], [0.003, 2.706, -4.47], [-1.276, 1.808, -4.46], [-2.551, 2.707, -4.462], [-1.275, 5.422, -4.455], [-1.278, 4.517, -3.194], [-3.832, 4.517, -3.194], [-1.278, 0.903, -3.194], [-2.555, 3.613, -3.194], [-5.11, 3.613, -3.194], [0.0, 3.613, -3.194], [-2.555, 2.71, -1.916], [-2.555, 6.323, -1.916], [0.0, 2.71, -1.916], [-1.278, 5.42, -1.916], [1.278, 1.807, -1.916], [-1.278, 1.807, -1.916], [-1.278, 4.517, -0.639], [-3.832, 4.517, -0.639], [-1.278, 0.903, -0.639], [-2.555, 3.613, -0.639], [0.0, 0.0, -0.639], [0.0, 3.613, -0.639], [-2.555, 2.71, 0.639], [-2.555, 6.323, 0.639], [0.0, 2.71, 0.639], [-1.278, 5.42, 0.639], [-3.832, 5.42, 0.639], [-1.278, 1.807, 0.639], [-1.278, 4.517, 1.916], [-3.832, 4.517, 1.916], [-1.278, 0.903, 1.916], [-2.555, 3.613, 1.916], [-5.11, 3.613, 1.916], [0.0, 3.613, 1.916], [-2.555, 2.71, 3.194], [-2.555, 6.323, 3.194], [0.0, 2.71, 3.194], [-1.278, 5.42, 3.194], [1.278, 1.807, 3.194], [-1.278, 1.807, 3.194], [-3.839, 4.514, 4.468], [0.004, 3.614, 4.457], [-2.559, 3.616, 4.459], [-1.276, 0.902, 4.47], [-1.278, 4.51, 4.468], [-0.002, -0.005, 4.465], [-0.004, 2.699, 5.734], [-2.555, 2.702, 5.74], [1.28, 1.799, 5.736], [-1.28, 1.797, 5.74], [-1.278, 5.419, 5.73], [-2.554, 6.314, 5.752], [-0.004, 3.607, 6.975], [-2.556, 3.622, 6.983], [-3.833, 4.507, 7.004], [-1.284, 0.891, 7.026], [-1.277, 4.522, 7.021], [0.002, -0.01, 7.027], [-0.001, 2.661, 8.306], [-1.283, 5.44, 8.304], [-1.29, 1.797, 8.309], [-2.56, 2.693, 8.323], [-3.819, 5.397, 8.314], [-2.557, 6.298, 8.351], [-0.004, 3.755, 9.275], [-2.578, 3.808, 9.341], [-3.825, 4.475, 9.522], [1.229, 4.475, 9.577], [0.009, 0.084, 9.592], [-1.254, 4.411, 9.602], [0.065, 4.791, 11.816], [-2.546, 6.484, 11.903], [-3.826, 4.759, 14.005], [-1.244, 2.978, 13.952], [0.031, 4.77, 16.137], [-2.53, 6.571, 16.234], [-3.801, 4.772, 18.4], [-1.255, 2.956, 18.288], [0.008, 4.749, 20.48], [-2.514, 6.608, 20.652]]}, "structure_relaxed_in_r2scan": {"lattice_angstrom": [[2.555, 3.613, 0.0], [-5.11, 3.613, 0.0], [1.41, -0.288, 35.33]], "species": ["Sb", "Y", "Y", "N", "N", "N", "B", "B", "B", "N", "B", "N", "N", "B", "N", "B", "N", "N", "B", "B", "B", "N", "B", "N", "N", "B", "B", "N", "N", "B", "N", "B", "N", "N", "N", "B", "B", "B", "N", "N", "N", "B", "B", "B", "N", "N", "N", "B", "B", "B", "N", "N", "N", "B", "B", "B", "N", "N", "N", "B", "B", "B", "N", "N", "N", "B", "B", "B", "N", "B", "B", "N", "N", "B", "N", "N", "B", "B", "B", "N", "B", "B", "N", "N", "N", "B", "N", "B", "B", "N", "B", "N", "B", "B", "N", "N", "B", "N", "Y", "Sb", "Y", "Sb", "Y", "Sb", "Y", "Sb", "Y", "Sb"], "cartesian_positions_angstrom": [[-2.685, 3.276, -12.782], [-0.07, 1.498, -12.514], [-1.31, 4.973, -10.528], [-0.029, 2.118, -10.249], [-2.778, 6.343, -9.672], [-2.316, 2.842, -9.612], [1.198, 1.894, -9.518], [-1.236, 1.952, -9.491], [-2.572, 7.17, -8.413], [-3.866, 4.49, -8.352], [-2.528, 3.597, -8.334], [-1.285, 0.919, -8.308], [-1.254, 4.481, -8.222], [-0.011, 3.819, -8.045], [-2.564, 6.308, -7.054], [-3.819, 5.396, -7.051], [0.019, 2.707, -7.04], [-2.562, 2.708, -7.009], [-1.282, 5.436, -7.032], [-1.283, 1.841, -7.008], [0.001, -0.01, -5.771], [-3.835, 4.508, -5.759], [-2.556, 3.611, -5.75], [-1.273, 0.91, -5.749], [-1.279, 4.517, -5.725], [-0.001, 3.632, -5.716], [1.277, 1.8, -4.481], [-2.557, 6.318, -4.475], [0.001, 2.709, -4.469], [-1.279, 1.807, -4.468], [-2.554, 2.709, -4.462], [-1.277, 5.418, -4.468], [-1.278, 4.517, -3.194], [-3.832, 4.517, -3.194], [-1.278, 0.903, -3.194], [-2.555, 3.613, -3.194], [-5.11, 3.613, -3.194], [0.0, 3.613, -3.194], [-2.555, 2.71, -1.916], [-2.555, 6.323, -1.916], [0.0, 2.71, -1.916], [-1.278, 5.42, -1.916], [1.278, 1.807, -1.916], [-1.278, 1.807, -1.916], [-1.278, 4.517, -0.639], [-3.832, 4.517, -0.639], [-1.278, 0.903, -0.639], [-2.555, 3.613, -0.639], [0.0, 0.0, -0.639], [0.0, 3.613, -0.639], [-2.555, 2.71, 0.639], [-2.555, 6.323, 0.639], [0.0, 2.71, 0.639], [-1.278, 5.42, 0.639], [-3.832, 5.42, 0.639], [-1.278, 1.807, 0.639], [-1.278, 4.517, 1.916], [-3.832, 4.517, 1.916], [-1.278, 0.903, 1.916], [-2.555, 3.613, 1.916], [-5.11, 3.613, 1.916], [0.0, 3.613, 1.916], [-2.555, 2.71, 3.194], [-2.555, 6.323, 3.194], [0.0, 2.71, 3.194], [-1.278, 5.42, 3.194], [1.278, 1.807, 3.194], [-1.278, 1.807, 3.194], [-3.832, 4.514, 4.462], [-0.0, 3.612, 4.468], [-2.555, 3.615, 4.464], [-1.277, 0.901, 4.469], [-1.277, 4.518, 4.471], [0.001, -0.002, 4.472], [-0.002, 2.707, 5.745], [-2.552, 2.708, 5.742], [1.279, 1.803, 5.741], [-1.276, 1.801, 5.747], [-1.28, 5.425, 5.75], [-2.556, 6.322, 5.752], [0.0, 3.619, 6.992], [-2.562, 3.624, 6.997], [-3.829, 4.521, 7.005], [-1.277, 0.902, 7.026], [-1.28, 4.523, 7.031], [0.009, -0.002, 7.044], [0.002, 2.679, 8.3], [-1.283, 5.462, 8.334], [-1.288, 1.811, 8.334], [-2.554, 2.708, 8.326], [-3.814, 5.42, 8.34], [-2.554, 6.318, 8.343], [0.01, 3.771, 9.279], [-2.573, 3.824, 9.352], [-3.81, 4.498, 9.533], [1.228, 4.502, 9.588], [0.018, 0.094, 9.627], [-1.247, 4.43, 9.6], [0.042, 4.802, 11.839], [-2.532, 6.546, 11.877], [-3.833, 4.805, 13.973], [-1.266, 3.008, 13.934], [0.008, 4.803, 16.146], [-2.55, 6.606, 16.189], [-3.824, 4.802, 18.359], [-1.27, 2.994, 18.292], [0.011, 4.796, 20.474], [-2.542, 6.609, 20.632]]}}], "notes_on_the_results": {"notes": ["the search could add or remove atoms at the chemical potentials given, as if from a reservoir, and the interface energy includes what that gained; had the two crystals been their only source, with pure elements left over, the same cells would give 3.71 J/m², or less if those elements reacted in turn"]}, "run_times": ["structure search with the learned potential PET-MAD (108 atoms): 521 s on 16 vCPUs (AMD EPYC).", "r²SCAN relaxation in our DFT code (108 atoms): 134 s on 16 vCPUs (AMD EPYC).", "r²SCAN single point in our DFT code (108 atoms): 129 s on 16 vCPUs (AMD EPYC)."]}